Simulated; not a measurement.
{"formula": "Ag2CdSiTeS3", "space_group": "Cm", "property": "band gap under pressure", "method": {"name": "r²SCAN, from cells of slightly less and more volume with the shape and atoms relaxed, at 0 K", "program": "dft", "known_error": "In our tests of r²SCAN on nine mostly stiff crystals without moments, the gap's dE/d ln V was on average 1.0 eV from the measured one and its dE/dP 7 meV per GPa, though a soft crystal's error per GPa can be many times that."}, "notes": ["The slopes leave out spin–orbit coupling, which can change them.", "The remaining notes are on the crystal's structure and ground state.", "r²SCAN puts Cu's and Ag's filled d levels too high, so such a compound's gap is typically 0.6 to 1.1 eV too narrow, and can close."], "values": {"gap_slope_with_pressure_meV_per_GPa": 37.4, "gap_slope_with_log_volume_eV": -1.94, "least_direct_gap_slope_with_log_volume_eV": -2.05, "hydrostatic_bulk_modulus_GPa": 52.0}, "structure": {"cell": {"a": 8.236, "b": 7.94, "c": 7.135, "beta": 123.92}, "sites": [["Ag", "4b", 0, 0.2085, 0], ["Cd", "2a", 0.4714, 0, 0.4702], ["Si", "2a", 0.9532, 0, 0.4617], ["Te", "2a", 0.3198, 0, 0.7367], ["S", "2a", 0.8454, 0, 0.6725], ["S", "4b", 0.3625, 0.2832, 0.2453]], "relaxed_in": "r²SCAN", "starting_structure": "a calculated one from the Open Quantum Materials Database"}, "ground_state": {"method": "r²SCAN", "program": "dft", "energy_above_hull_meV_per_atom": 72, "band_gap_eV": 0.96, "band_gap_with_spin_orbit_eV": 0.95, "magnetic_order": "none"}, "notes_on_the_results": {"notes": ["With 2% less and more volume (steps of 0.02 in ln V), and the shape and atoms relaxed, the pressure changes by +1.08 and −1.00 GPa, which is a bulk modulus of 52.0 GPa. Each 1% of volume changes a by 0.28%, b by 0.37% and c by 0.35%, and the angles too.", "The r²SCAN gap changes by +39 meV when squeezed and by −39 meV when stretched, so dE/d ln V is −1.94 eV and dE/dP is 37.4 meV per GPa.", "The least direct gap changes by +40 meV when squeezed and by −42 meV when stretched, so its dE/d ln V is −2.05 eV and its dE/dP is 39.4 meV per GPa."]}, "run_times": {"this_property": ["r²SCAN relaxation in a fixed cell, 9 runs (8 atoms, 200 k-points): from 15 s (3 steps) to 33 s (6 steps) on 16 vCPUs (AMD EPYC), summing to 3.5 min.", "r²SCAN single point with band energies, 3 runs (8 atoms, bands at 61 k-points): from 21 s (60 k-points) to 28 s (128 k-points) on 4 vCPUs (AMD EPYC), summing to 77 s.", "Together these used 61 vCPU-minutes."]}}